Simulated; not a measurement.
{"formula": "PdBiSb", "space_group": "Pmn2_1", "property": "band gap", "method": {"name": "HSE06, without phonons or spin–orbit coupling, but for the values that name the coupling", "program": "dft", "known_error": "In our tests HSE06 closed several narrow gaps, of up to 0.3 eV, and an optical one of 0.75 eV. A zero can also be false where the real crystal has a lower symmetry."}, "structure": {"cell": {"a": 4.098, "b": 5.436, "c": 6.723}, "sites": [["Pd", "2a", 0, 0.2328, 0], ["Bi", "2a", 0, 0.4639, 0.3644], ["Sb", "2a", 0, 0.0363, 0.6398]], "relaxed_in": "r²SCAN+rVV10", "starting_structure": "a calculated one from the Alexandria database"}, "values": {"band_gap_eV": 0.0, "band_gap_with_spin_orbit_eV": 0.0}, "ground_state": {"method": "r²SCAN+rVV10", "program": "dft", "energy_above_hull_meV_per_atom": 17, "band_gap_eV": 0.0, "band_gap_with_spin_orbit_eV": 0.0, "magnetic_order": "none"}, "notes_on_the_results": {"notes": ["When HSE06 is made self-consistent with spin–orbit coupling, there is still no gap."]}, "run_times": {"this_property": ["HSE06 single point with band energies (6 atoms, 96 k-points, bands at 5 k-points): 37 s on 16 vCPUs (Intel Xeon).", "r²SCAN+SOC single point with band energies (6 atoms, 200 k-points, with a search for the band edges over many further k-points): 21 s on 16 vCPUs (Intel Xeon).", "HSE06+SOC single point with band energies (6 atoms, 96 k-points, bands at 2 k-points): 5.0 min on 16 vCPUs (Intel Xeon).", "r²SCAN single point, 2 runs (6 atoms): 13 s (72 k-points) and 38 s (600 k-points) on 4 vCPUs (Intel Xeon).", "r²SCAN single point with band energies (6 atoms, 280 k-points, bands at 256 k-points): 18 s on 16 vCPUs (Intel Xeon).", "Together these used 1.7 vCPU-hours."]}}